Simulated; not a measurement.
{"formula": "SrAl2S4", "space_group": "Fddd", "property": "relaxed structure and formation energy", "method": {"name": "r²SCAN", "program": "dft", "known_error": "On compounds other than oxides and halides in our tests, it missed measured formation enthalpies by 0.06 eV per atom and volumes by 1.6% on average. Its competing phases and elements may have used any of our builds. Put on one zero, their energies agreed within 0.13 meV per atom in nine of ten, but about one magnetic run in fifty ended in another state."}, "notes": ["A learned potential took the relaxation's first steps, and DFT finished it. No distortion of lower symmetry was looked for, except any that an order of spins or orbitals brings, so the crystal may be unstable against one.", "The hull is built from a list of measured and predicted phases of these elements, in the same method. Most of those were relaxed by a learned potential and then loosely by DFT, which in a few left the potential's cell as it was.", "A label such as Sr1 counts that element's sites, in the structure's order.", "The formation energy is relative to fcc Sr (ferromagnetic in r²SCAN, unlike the real metal; the moments lower that metal by about 8 meV per Sr atom), fcc Al and orthorhombic S₈.", "The gap in r²SCAN is typically 20 to 30% too narrow, by our tests."], "values": {"formation_energy_eV_per_atom": -1.702, "energy_above_hull_meV_per_atom": 0, "cohesive_energy_eV_per_atom": 4.67, "band_gap_eV": 4.16, "gap_is_direct": false, "least_direct_gap_eV": 4.22, "density_g_per_cm3": 2.72, "volume_Å3_per_atom": 23.5, "magnetic_order": "none", "dimensions_of_bonding": 3, "is_polar": false, "nearest_neighbours_Å": {"Al–S": 2.24, "Sr–S": 3.11}, "neighbours": {"Sr1, Sr2 and Sr3": "8 S at 3.11 to 3.15 Å", "Al1 and Al2": "4 S at 2.24 to 2.27 Å [AlS₄ tetrahedron, angles 97 to 123°]", "S1 and S2": "2 Al at 2.27 Å (82 to 83° apart) and 2 Sr at 3.11 to 3.14 Å", "S3 and S4": "2 Al at 2.24 to 2.27 Å (116° apart) and 2 Sr at 3.14 to 3.15 Å"}, "shortest_distances_of_other_pairs_Å": {"Al–Al": 2.99, "Sr–Al": 3.87}, "lowest_mixture_of_other_formulas": [{"formula": "SrAl4S7", "space_group": "Pmn2_1", "share_of_atoms": 0.857, "formation_energy_eV_per_atom": -1.469, "structure_is_by_analogy": true}, {"formula": "SrS", "space_group": "Fm-3m", "share_of_atoms": 0.143, "formation_energy_eV_per_atom": -2.464, "structure_is_from": "the Materials Project"}], "energy_above_that_mixture_meV_per_atom": -91}, "structure": {"origin_choice": 2, "cell": {"a": 12.174, "b": 20.55, "c": 21.04}, "sites": [["Sr", "8a", 0.125, 0.125, 0.125], ["Sr", "8b", 0.125, 0.125, 0.625], ["Sr", "16g", 0.125, 0.125, 0.3736], ["Al", "32h", 0.084, 0.303, 0.2499], ["Al", "32h", 0.1219, 0.2627, 0.7504], ["S", "32h", 0.0007, 0, 0.9189], ["S", "32h", 0.0009, 0.2503, 0.6693], ["S", "32h", 0.0097, 0.3459, 0.4992], ["S", "32h", 0.014, 0.0747, 0.7507]], "relaxed_in": "r²SCAN", "before_relaxation": {"source": "a calculated one from the Materials Project", "space_group": "Fddd", "origin_choice": 2, "cell": {"a": 12.139, "b": 20.506, "c": 21.044}, "sites": [["Sr", "8a", 0.125, 0.125, 0.125], ["Sr", "8b", 0.125, 0.125, 0.625], ["Sr", "16g", 0.125, 0.125, 0.3737], ["Al", "32h", 0.0842, 0.3029, 0.2499], ["Al", "32h", 0.1219, 0.2629, 0.7504], ["S", "32h", 0.0007, 0, 0.9192], ["S", "32h", 0.0008, 0.2503, 0.6695], ["S", "32h", 0.0097, 0.346, 0.4993], ["S", "32h", 0.0142, 0.0745, 0.7507]]}}, "notes_on_the_results": {"notes": ["Through its 8 S, each Sr shares edges with 2 Sr and 4 Al, and corners with 4 Sr and 8 Al. Through its 4 S, each Al shares edges with 2 Sr and 1 Al, and corners with 4 Sr and 2 Al (Al–S–Al 116°).", "Another structure of this formula, one from the Materials Project in space group Cccm, lies 9 meV per atom above the crystal.", "The relaxed crystal is itself among the listed phases, one from the Materials Project, and the Materials Project or the COD lists a sample in its space group.", "No moments survive from a start with parallel spins.", "The band gap is indirect, from the zone-boundary point k = (0, 1, 0) to Γ. The least direct gap lies at Γ. Here k is in the reciprocal axes of the conventional cell."]}, "run_times": {"relaxation_and_ground_state": ["The learned potential PET-MAD, first guess at the structure, which DFT may not use (56 atoms): 11 s on 4 vCPUs (AMD EPYC).", "r²SCAN single point, 2 runs (56 atoms): 19 s (2×2×2 k-mesh, spin-polarised) and 20 s (32 k-points) on 16 vCPUs (AMD EPYC).", "r²SCAN relaxation (56 atoms, 2×2×2 k-mesh, 4 steps): 23 s on 16 vCPUs (AMD EPYC).", "r²SCAN single point with band energies, 3 runs (56 atoms, 2×2×2 k-mesh): from 24 s (bands at 15 k-points) to 50 s (bands at 35 k-points) on 16 vCPUs (AMD EPYC), summing to 98 s.", "Together these used 43 vCPU-minutes."]}}